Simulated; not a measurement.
{"formula": "AlP", "space_group": "F-43m", "property": "a dopant's or impurity's charge states, levels and formation energy", "of": {"defect": "K on Al's site"}, "series": ["Guests on Al's site in AlP (F-43m)", "K on Al's site in different crystals"], "results": {"r²SCAN": {"method": {"name": "r²SCAN supercell at one k-point, searched from several starting structures in PBEsol, corrected for its size, and set against HSE06's band edges, with the energies of the states that are stable or nearly so from a larger supercell of 128 atoms", "program": "VASP 6.6.1 for the supercells and the alignment of the band edges, and our DFT code for the host's permittivities, gap in HSE06 and competing phases, with our own scripts for the search, the relaxations and the size correction", "known_error": "As it's run here, against 16 measured levels of s and p elements on a site (12 in Si or Ge), this method was 0.09 eV off on average, or 7% of the gap (34% at worst), where guessing mid-gap is 31% off. That passed our mark. It gave no value for 2 more. The tests of the method as it's run here weren't blind: the calculation, and our rules for which values count, were refined after results on those cases had been seen, though nothing was fitted to them. Localised holes have come out as much as 0.8 eV too deep, which for Zn in Ga₂O₃ was 108% of the measured depth. Formation energies were checked only for 8 interstitial 3d metals in Si, and were 0.43 eV (16%) from measured ones on average, and mostly too low.", "formation_energies": "They are VASP's, all shifted by under 0.01 eV, which is our DFT code's difference from it on single points at a charge of −2, each with its own elements. That is because VASP's PAW files here are lighter."}, "values": {"host_band_gap_in_HSE06_eV": 2.28, "stable_charges": [2, 1, 0, -1, -2], "further_charges_may_be_stable": true, "transition_levels": [{"charges": "+2/+1", "above_valence_band_eV": null, "below_conduction_band_eV": null}, {"charges": "+1/0", "above_valence_band_eV": null, "below_conduction_band_eV": null}, {"charges": "0/-1", "above_valence_band_eV": null, "below_conduction_band_eV": null}, {"charges": "-1/-2", "rests_on": "the carrier's orbital in the distorted cell without it, which avoids self-interaction", "above_valence_band_eV": 1.88, "below_conduction_band_eV": 0.41, "kind": "hole localised at the defect"}], "formation_energy_with_fermi_level_at_valence_band_top_eV": {"+2": 3.58, "+1": null, "0": 4.54, "-1": 5.49, "-2": 7.37}, "formation_energy_with_fermi_level_in_mid_gap_eV": 4.35, "growth_for_these_energies": {"favours_the_defect": "most", "chemical_potentials_from_elements_at_0_K_eV": {"K": -0.84, "Al": -1.11}, "in_equilibrium_with": ["solid K₂P₃ from the Materials Project", "solid K₃Al₂P₃ (structure by analogy)"]}, "unpaired_electrons": {"+2": 0, "+1": 1, "0": 0, "-1": 1, "-2": 0}}, "bader_charges": {"method": "Bader's partition of r²SCAN's density in our DFT code, on VASP's structures and spins, in units of e. They are usually much smaller than formal charges.", "by_the_cell's_charge": {"+3": {"guest": 0.79, "atom_that_it_replaces": 2.21, "nearest_neighbours": [{"element": "Al", "count": 4, "mean_charge": 2.19, "in_the_perfect_crystal": 2.21}, {"element": "P", "count": 5, "mean_charge": -1.75, "in_the_perfect_crystal": -2.21}]}, "+2": {"guest": 0.77, "atom_that_it_replaces": 2.21, "nearest_neighbours": [{"element": "Al", "count": 4, "mean_charge": 2.19, "in_the_perfect_crystal": 2.21}, {"element": "P", "count": 5, "mean_charge": -1.85, "in_the_perfect_crystal": -2.21}]}, "0": {"guest": 0.72, "atom_that_it_replaces": 2.21, "nearest_neighbours": [{"element": "Al", "count": 4, "mean_charge": 2.19, "in_the_perfect_crystal": 2.21}, {"element": "P", "count": 6, "mean_charge": -2.03, "in_the_perfect_crystal": -2.21}]}, "−2": {"guest": 0.7, "atom_that_it_replaces": 2.21, "nearest_neighbours": [{"element": "Al", "count": 1, "mean_charge": 2.21, "in_the_perfect_crystal": 2.21}, {"element": "P", "count": 4, "mean_charge": -2.16, "in_the_perfect_crystal": -2.21}]}}}, "second_code": {"method": "Our DFT code repeated the stable states in r²SCAN as single points on VASP's structures and spins, with its own PAW files and its own energies of the elements. It then searched each for a lower electronic state, with the spin free and the atoms held. The structures, the band edges, any change in a larger supercell and any hydrogen-like estimate are taken from the first calculation, so those aren't checked. For a localised carrier only the closed shell at its structure was repeated, since its energy is taken from that.", "levels_above_valence_band": {"(−1/−2)": {"VASP_eV": 1.88, "dft_eV": 1.87, "difference_as_percent_of_the_gap": -0.3}}, "formation_energy_from_the_elements_in_mid_gap": {"VASP_eV": 4.61, "dft_eV": 4.61, "difference_as_percent": 0.0}, "search_by_charge": {"+3": "It found no state more than 0.05 eV lower.", "+2": "It found no state more than 0.05 eV lower.", "+1": "It found no state more than 0.05 eV lower.", "0": "It found no state more than 0.05 eV lower.", "−2": "It found no state more than 0.05 eV lower."}}}, "HSE06": {"method": {"name": "HSE06 supercell at one k-point, with the atoms relaxed from where r²SCAN left them after a search in PBEsol, and corrected for its size, with r²SCAN's changes of energy in a larger supercell of 128 atoms", "program": "Our DFT code, after the semilocal runs in VASP 6.6.1, with our own scripts for the search, the relaxations and the size correction", "known_error": "As it's run here, against 18 measured levels of s and p elements on a site (13 in Si or Ge), this method was 0.08 eV off on average, or 9% of the gap (36% at worst), and mostly too high, where guessing mid-gap is 32% off. That passed our mark. The tests of the method as it's run here weren't blind: the calculation, and our rules for which values count, were refined after results on those cases had been seen, though nothing was fitted to them. It usually binds a localised hole less deeply than the study in r²SCAN does."}, "values": {"host_band_gap_eV": 2.28, "stable_charges": [2, 1, 0, -1, -2], "further_charges_may_be_stable": true, "transition_levels": [{"charges": "+2/+1", "above_valence_band_eV": 0.28, "below_conduction_band_eV": 2.0}, {"charges": "+1/0", "above_valence_band_eV": 0.68, "below_conduction_band_eV": 1.6}, {"charges": "0/-1", "above_valence_band_eV": 1.07, "below_conduction_band_eV": 1.22}, {"charges": "-1/-2", "above_valence_band_eV": 1.69, "below_conduction_band_eV": 0.6}]}}, "DD-RSH-CAM": {"method": {"name": "DD-RSH-CAM supercell at one k-point, with the atoms relaxed from where r²SCAN left them after a search in PBEsol, and corrected for its size, with r²SCAN's changes of energy in a larger supercell of 128 atoms", "program": "Our DFT code, after the semilocal runs in VASP 6.6.1, with our own scripts for the search, the relaxations and the size correction", "known_error": "As it's run here, against 16 measured levels of s and p elements on a site (13 in Si or Ge), this method was 0.10 eV off on average, or 10% of the gap (42% at worst), and mostly too high, where guessing mid-gap is 31% off. That passed our mark. It gave no value for 2 more. The tests of the method as it's run here weren't blind: the calculation, and our rules for which values count, were refined after results on those cases had been seen, though nothing was fitted to them. Localised holes have come out over 1 eV too deep, which for Li in MgO is over 150% of the measured depth."}, "values": {"host_band_gap_eV": 2.49, "stable_charges": [2, 1, 0, -1, -2], "further_charges_may_be_stable": true, "transition_levels": [{"charges": "+2/+1", "above_valence_band_eV": 0.39, "below_conduction_band_eV": 2.1}, {"charges": "+1/0", "above_valence_band_eV": 0.82, "below_conduction_band_eV": 1.67}, {"charges": "0/-1", "above_valence_band_eV": 1.19, "below_conduction_band_eV": 1.3}, {"charges": "-1/-2", "above_valence_band_eV": 1.83, "below_conduction_band_eV": 0.66}]}}}, "formation_energy_from_the_elements_in_mid_gap": {"about": "The guest comes from its element at 0 K, and any atom that it replaces returns to its own, so no compound limits their chemical potentials. The Fermi level is in the middle of HSE06's gap, and each method has its own lowest charge there. The elements have r²SCAN's structures and magnetic orders in each method, but for weak moments and moves worth under 0.05 eV, and any change that r²SCAN found in a larger supercell is added in each. Unless it's noted otherwise, the r²SCAN and rev-vdW-DF2 values are VASP's, shifted by our DFT code's difference from it on single points in r²SCAN. The HSE06 value comes from the same code and supercells as its levels, with no dispersion forces. The rev-vdW-DF2 value comes from single points in VASP on r²SCAN's structures and spins, at each charge within 0.5 eV of the lowest in r²SCAN. HSE06's and rev-vdW-DF2's formation energies haven't been checked against measurements.", "r²SCAN": {"program": "VASP, shifted towards our DFT code", "charge": -1, "energy_eV": 4.61}, "HSE06": {"program": "our DFT code", "charge": -1, "energy_eV": 4.92, "by_charge_with_fermi_level_at_valence_band_top_eV": {"+2": 4.04, "+1": 4.31, "0": 5.0, "−1": 6.06, "−2": 7.75}}, "rev-vdW-DF2": {"no_value": "In r²SCAN the state in mid-gap has a localised carrier that this functional isn't expected to hold, so it wasn't run."}, "agreement": {"on_the_sign": "they agree", "spread_eV": 0.31, "spread_as_percent_of_the_mean_size": 7}}, "explaining_quantities": {"about": "These are for the first supercell, and the charges that came out stable, except those whose energy is only an estimate. Each functional relaxes from the last one's structure, and stops once it's predicted to gain under 8 meV more (16 in r²SCAN, after its first step), so distances may be a few hundredths of an Å off its own minimum, or still the last one's. One k-point can split bonds that should be equal, by as much as 6% for a soft centre in a narrow gap, and so a splitting of that size doesn't show a real distortion. A guest's move off its site may be false too. Orbitals are Kohn–Sham ones at the supercell's one k-point, which misses the band edges, and count from that functional's own valence-band top with no correction for the cell's charge, so they aren't transition levels. The nearest atoms needn't all be bonded.", "host_band_edges_on_r²SCAN's_structure_with_the_mean_potentials_aligned": {"r²SCAN": {"valence_band_top_eV": 0.0, "conduction_band_bottom_eV": 1.93}, "HSE06": {"valence_band_top_eV": -0.3, "conduction_band_bottom_eV": 1.98}}, "host_static_permittivity_in_r²SCAN_principal_values": [9.5, 9.5, 9.5], "r²SCAN": {"moments_and_shares": "within VASP's atomic spheres", "nearest_atoms_of_the_replaced_atom_Å": {"P": [2.37, 2.37, 2.37, 2.37]}, "by_charge": {"+3": {"is_settled": false, "nearest_atoms_Å": {"P": [3.05, 3.1, 3.15, 3.19, 3.45, 3.77], "Al": [3.3, 3.4, 3.57, 3.66, 3.81]}, "guest_off_its_site_Å": 0.92, "largest_move_of_a_host_atom_Å": 1.25, "the_cell's_moment_μB": 1, "moment_on_the_guest_μB": 0.01, "highest_filled_orbital": {"eV": -0.08, "percent_on_the_guest": 2}, "lowest_empty_orbital": {"eV": 0.57, "percent_on_the_guest": 3}}, "+2": {"nearest_atoms_Å": {"P": [3.02, 3.02, 3.1, 3.16, 3.37], "Al": [3.28, 3.32, 3.57, 3.63, 3.75]}, "guest_off_its_site_Å": 1.01, "largest_move_of_a_host_atom_Å": 1.23, "the_cell's_moment_μB": 0, "highest_filled_orbital": {"eV": 0.19, "percent_on_the_guest": 4}, "lowest_empty_orbital": {"eV": 1.62, "percent_on_the_guest": 6}}, "0": {"nearest_atoms_Å": {"P": [2.83, 2.86, 2.99, 3.0, 3.35, 3.36], "Al": [3.28, 3.29, 3.42, 3.43]}, "guest_off_its_site_Å": 1.14, "largest_move_of_a_host_atom_Å": 1.15, "the_cell's_moment_μB": 0, "highest_filled_orbital": {"eV": 0.44, "percent_on_the_guest": 5}, "lowest_empty_orbital": {"eV": 2.1, "percent_on_the_guest": 6}}, "-1": {"nearest_atoms_Å": {"P": [2.7, 2.7, 2.88, 2.92]}, "guest_off_its_site_Å": 0.87, "largest_move_of_a_host_atom_Å": 0.72, "percent_of_the_trapped_carrier_on_the_guest": 8}, "-2": {"nearest_atoms_Å": {"P": [2.76, 2.76, 2.77, 2.88], "Al": [3.37]}, "guest_off_its_site_Å": 0.68, "largest_move_of_a_host_atom_Å": 0.99, "the_cell's_moment_μB": 0, "highest_filled_orbital": {"eV": 1.02, "percent_on_the_guest": 10}, "lowest_empty_orbital": {"eV": 2.56, "percent_on_the_guest": 2}}}}, "HSE06": {"moments_and_shares": "Hirshfeld's and Voronoi's, in our DFT code", "nearest_atoms_of_the_replaced_atom_Å": {"P": [2.37, 2.37, 2.37, 2.37]}, "by_charge": {"+3": {"is_settled": false, "nearest_atoms_Å": {"P": [3.02, 3.1, 3.16, 3.2, 3.45], "Al": [3.3, 3.4, 3.57, 3.66]}, "guest_off_its_site_Å": 0.92, "largest_move_of_a_host_atom_Å": 1.27, "the_cell's_moment_μB": 1, "moment_on_the_guest_μB": 0.03, "highest_filled_orbital": {"eV": -0.12, "percent_on_the_guest": 2}, "lowest_empty_orbital": {"eV": 0.97, "percent_on_the_guest": 3}}, "+2": {"nearest_atoms_Å": {"P": [2.97, 3.0, 3.1, 3.17, 3.37], "Al": [3.29, 3.33, 3.59, 3.62]}, "guest_off_its_site_Å": 0.99, "largest_move_of_a_host_atom_Å": 1.23, "the_cell's_moment_μB": 0, "highest_filled_orbital": {"eV": 0.11, "percent_on_the_guest": 3}, "lowest_empty_orbital": {"eV": 2.16, "percent_on_the_guest": 3}}, "0": {"nearest_atoms_Å": {"P": [2.84, 2.87, 2.96, 2.96, 3.36, 3.36], "Al": [3.3, 3.3, 3.43, 3.43]}, "guest_off_its_site_Å": 1.12, "largest_move_of_a_host_atom_Å": 1.16, "the_cell's_moment_μB": 0, "highest_filled_orbital": {"eV": 0.37, "percent_on_the_guest": 4}, "lowest_empty_orbital": {"eV": 2.65, "percent_on_the_guest": 4}}, "-1": {"nearest_atoms_Å": {"P": [2.72, 2.72, 2.89, 2.91]}, "guest_off_its_site_Å": 0.92, "largest_move_of_a_host_atom_Å": 0.75, "the_cell's_moment_μB": 1, "moment_on_the_guest_μB": 0.06, "highest_filled_orbital": {"eV": 0.9, "percent_on_the_guest": 5}, "lowest_empty_orbital": {"eV": 2.0, "percent_on_the_guest": 6}}, "-2": {"nearest_atoms_Å": {"P": [2.75, 2.75, 2.77, 2.85], "Al": [3.37]}, "guest_off_its_site_Å": 0.67, "largest_move_of_a_host_atom_Å": 0.99, "the_cell's_moment_μB": 0, "highest_filled_orbital": {"eV": 0.95, "percent_on_the_guest": 6}, "lowest_empty_orbital": {"eV": 2.93, "percent_on_the_guest": 1}}}}, "DD-RSH-CAM": {"moments_and_shares": "Hirshfeld's and Voronoi's, in our DFT code", "nearest_atoms_of_the_replaced_atom_Å": {"P": [2.37, 2.37, 2.37, 2.37]}, "by_charge": {"+3": {"is_settled": false, "nearest_atoms_Å": {"P": [3.02, 3.1, 3.15, 3.2, 3.45], "Al": [3.3, 3.4, 3.57, 3.66]}, "guest_off_its_site_Å": 0.92, "largest_move_of_a_host_atom_Å": 1.27, "the_cell's_moment_μB": 1, "moment_on_the_guest_μB": 0.03, "highest_filled_orbital": {"eV": -0.13, "percent_on_the_guest": 2}, "lowest_empty_orbital": {"eV": 1.22, "percent_on_the_guest": 3}}, "+2": {"nearest_atoms_Å": {"P": [2.97, 3.0, 3.09, 3.17, 3.37], "Al": [3.29, 3.33, 3.59, 3.62]}, "guest_off_its_site_Å": 1.0, "largest_move_of_a_host_atom_Å": 1.23, "the_cell's_moment_μB": 0, "highest_filled_orbital": {"eV": 0.12, "percent_on_the_guest": 3}, "lowest_empty_orbital": {"eV": 2.37, "percent_on_the_guest": 3}}, "0": {"nearest_atoms_Å": {"P": [2.84, 2.86, 2.96, 2.96, 3.35, 3.36], "Al": [3.29, 3.3, 3.43, 3.43]}, "guest_off_its_site_Å": 1.13, "largest_move_of_a_host_atom_Å": 1.16, "the_cell's_moment_μB": 0, "highest_filled_orbital": {"eV": 0.38, "percent_on_the_guest": 4}, "lowest_empty_orbital": {"eV": 2.88, "percent_on_the_guest": 4}}, "-1": {"nearest_atoms_Å": {"P": [2.72, 2.72, 2.89, 2.91]}, "guest_off_its_site_Å": 0.93, "largest_move_of_a_host_atom_Å": 0.75, "the_cell's_moment_μB": 1, "moment_on_the_guest_μB": 0.06, "highest_filled_orbital": {"eV": 0.9, "percent_on_the_guest": 5}, "lowest_empty_orbital": {"eV": 2.27, "percent_on_the_guest": 6}}, "-2": {"nearest_atoms_Å": {"P": [2.74, 2.75, 2.78, 2.84], "Al": [3.37]}, "guest_off_its_site_Å": 0.67, "largest_move_of_a_host_atom_Å": 1.0, "the_cell's_moment_μB": 0, "highest_filled_orbital": {"eV": 0.95, "percent_on_the_guest": 6}, "lowest_empty_orbital": {"eV": 3.14, "percent_on_the_guest": 1}}}}}, "structure": {"host": {"relaxed_in": "r²SCAN", "relaxed_by": "our DFT code", "cell": {"a": 5.478}, "sites": [["Al", "4a", 0, 0, 0], ["P", "4c", 0.25, 0.25, 0.25]], "starting_structure": "a measured one from the Crystallography Open Database"}, "defect_in_r²SCAN": {"supercell_vectors_Å": [[-8.218, 0.0, 8.218], [0.0, 8.218, 8.218], [-8.218, 8.218, 0.0]], "the_16_nearest_atoms_from_the_guest_by_charge_Å": {"+3, not settled": [["P", 1.63, -2.08, -1.54], ["P", -1.11, -2.5, 1.45], ["P", 2.41, 0.77, 1.89], ["P", -1.52, 1.23, -2.51], ["Al", -2.51, 2.11, -0.38], ["Al", 0.43, 1.99, 2.72], ["P", -0.92, 3.15, 1.08], ["Al", -2.36, -0.82, 2.56], ["Al", 0.68, 1.87, -3.07], ["P", -3.6, 0.51, 1.01], ["Al", 3.3, 1.89, -0.11], ["P", 1.81, 3.16, -1.48], ["P", -0.95, 0.51, 3.9], ["Al", 3.01, -1.35, 2.53], ["Al", -2.32, -3.5, -0.3], ["Al", 3.07, -0.83, -2.89]], "+2": [["P", -2.07, 1.54, -1.56], ["P", -2.5, -1.35, 1.01], ["P", 0.68, -1.85, -2.39], ["P", 1.14, 2.51, 1.55], ["Al", 2.02, 0.4, 2.56], ["Al", 1.91, -2.69, -0.39], ["P", 3.06, -1.05, 0.94], ["Al", -0.98, -2.5, 2.36], ["Al", 1.75, 3.11, -0.66], ["Al", 1.78, 0.15, -3.3], ["P", 0.41, -0.98, 3.62], ["P", 3.04, 1.52, -1.79], ["P", 0.4, -3.86, 0.98], ["Al", -1.43, -2.5, -3.0], ["Al", -3.57, 0.29, 2.28], ["Al", -0.97, 2.93, -3.04]], "+1, not settled": [["P", -2.01, -0.55, 2.01], ["P", 2.01, -0.53, -2.02], ["P", -1.19, 2.4, -1.41], ["P", 1.41, 2.41, 1.18], ["Al", 0.02, -1.69, 2.85], ["Al", -2.86, -1.69, -0.03], ["P", 1.4, -2.81, 1.22], ["P", -1.23, -2.81, -1.41], ["Al", 2.99, -1.64, -0.17], ["Al", 0.16, -1.64, -3.0], ["Al", 2.81, 1.14, 2.56], ["Al", -2.57, 1.14, -2.82], ["Al", -2.64, 1.56, 2.63], ["P", 1.45, -0.22, 4.0], ["P", -4.01, -0.22, -1.47], ["Al", 0.1, -4.3, -0.12]], "0": [["P", 1.99, -0.39, -1.97], ["P", -1.97, -0.56, 1.99], ["P", -1.14, 2.37, -1.44], ["P", 1.45, 2.36, 1.15], ["Al", -2.82, -1.69, -0.05], ["Al", 0.07, -1.69, 2.83], ["P", -1.18, -2.79, -1.44], ["P", 1.46, -2.79, 1.19], ["Al", 0.26, -1.59, -3.01], ["Al", 3.02, -1.59, -0.24], ["Al", -2.53, 1.15, -2.85], ["Al", 2.86, 1.15, 2.54], ["Al", -2.62, 1.55, 2.63], ["P", -3.97, -0.22, -1.49], ["P", 1.5, -0.22, 3.99], ["Al", 0.15, -4.28, -0.13]], "-1": [["P", -1.86, -0.81, 1.79], ["P", 1.78, -0.81, -1.86], ["P", 1.3, 2.21, 1.31], ["P", -1.38, 2.18, -1.37], ["Al", 2.82, -1.92, -0.09], ["Al", -0.1, -1.92, 2.83], ["Al", 0.0, -1.91, -2.9], ["Al", -2.9, -1.9, 0.02], ["P", 1.3, -3.13, 1.31], ["P", -1.39, -3.13, -1.38], ["Al", 2.66, 0.93, 2.67], ["Al", -2.74, 0.92, -2.73], ["Al", 2.76, 0.99, -2.84], ["Al", -2.85, 0.99, 2.77], ["P", 4.06, -0.48, 1.32], ["P", 1.31, -0.47, 4.07]], "-2": [["P", -1.02, -1.62, 1.98], ["P", 2.0, -1.6, -1.04], ["P", -1.45, 1.84, -1.49], ["P", 1.83, 1.31, 1.8], ["Al", -2.36, -0.06, -2.4], ["Al", -2.3, 2.68, 0.45], ["Al", 0.49, 2.68, -2.34], ["Al", -2.25, -2.87, 0.52], ["Al", 0.55, -2.86, -2.29], ["Al", -2.24, -0.16, 3.22], ["Al", 3.25, -0.16, -2.27], ["P", -3.59, -1.47, -0.91], ["P", -0.88, -1.47, -3.63], ["Al", 0.52, 2.6, 3.15], ["Al", 3.19, 2.6, 0.49], ["P", -3.6, 1.25, 1.84]]}}}, "notes": {"on all the methods": ["Charges from +3 to −2 were calculated, in a supercell of 54 atoms whose images lie 11.6 Å apart. There, at one mean-value k-point, away from Γ, VASP relaxed 97 defect structures with PBEsol, and then, with r²SCAN, the best at each charge that the defect held. A relaxation stops, often at its first step in the second functional, once it is predicted to gain under 4 meV more in the first or 8 meV in the second (16 after its first step), and that gain is counted. One that runs out of steps may have up to 50 meV left. The size correction (after Kumagai and Oba) uses a static permittivity of 9.5. Of the structures in PBEsol, 64 began from random distortions, at charges of +3, +2, +1, 0, −1 and −2. Where PBEsol left other forms near the best there, the lowest few were relaxed in r²SCAN too. Last, eight in PBEsol began from the best structure of a nearby charge. That stage, with its finds carried to nearby charges, lowered the first supercell's own state by 0.61 eV at +2. Since the first supercell's size can decide between close structures, four more of them, at charges of +3 and +1, were relaxed in r²SCAN in a larger one too. ", "This K has no valence electron left to give once the defect's charge is −2, so at 0 and +2 the further holes are on the host's atoms.", "At a charge of +1 and 0 the larger supercell changed the energy by far more than is usual, so the two cells may have relaxed to different structures, and the energies and levels there are less sure.", "Only the nearest neighbours are listed, so longer bonds may be left out.", "Every value leaves out spin–orbit coupling, which in r²SCAN narrows the host's gap by 0.02 eV (1%).", "The host was relaxed with its symmetry kept. On a coarser k-mesh that both codes took, VASP's gap with the supercell's PAW files differs from our DFT code's in HSE06 by +0.004 eV (+0.2%), and in DD-RSH-CAM by +0.014 eV (+0.6%).", "DD-RSH-CAM's share of exact exchange comes from the electronic permittivity in r²SCAN, and wasn't made self-consistent. Fitted to the screening in the random-phase approximation on r²SCAN's bands, its inverse range is 1.23 Å⁻¹.", "The search can still miss a lower structure. In 91 settled defects of a random sample, twelve further random starting structures at each charge that they held lowered the least energy at some Fermi level by over 0.1 eV in 11, in r²SCAN's first supercell. The median of those falls was 0.4 eV (17% of the gap), and the largest 1.9 eV. Counting unstable charges too, 27 of 424 states fell by over 0.1 eV. This record's values include no such further random structures.", "To scale any error here, 0.1 eV is 4.4% of this crystal's gap in HSE06. The tests and other runs of ours that the methods' notes cite mostly used earlier builds of the programs."], "on r²SCAN": ["Aligned by the mean electrostatic potential, HSE06's valence-band top lies 0.30 eV below r²SCAN's, and its conduction-band bottom 0.05 eV above r²SCAN's, whose gap is 1.93 eV with the supercell's settings. Unless it is said below, a deep level stays put while those edges move, so its depth changes by that edge's shift.", "With r²SCAN, VASP also relaxed the states that are stable or nearly so in a larger supercell, of 128 atoms whose images lie 15.5 Å apart, and corrected them likewise. That changed their energies by +0.35 eV at +3, +0.54 eV at +2, +0.50 eV at +1, +0.67 eV at 0, +0.02 eV at −1, +0.03 eV at −1 with the hole trapped, −0.14 eV at −1 with the hole trapped in another way and −0.31 eV at −2. The results include those changes, while the structures and the relaxation that follows a capture are the first cell's. Any other charge takes the change of the nearest one that was repeated without a trapped carrier. Counting from the valence-band top, the first cell alone gave (+2/+1) at 0.19 eV; (+1/0) at 0.63 eV; (0/−1) unsettled at 1.60 eV; (−1/−2) at 2.22 eV. Not all of that is settled. A still larger cell might move (+3/+2), (+1/0), (−1/−2) and the formation energy by up to as much again, either way.", "The level (0/−1) isn't settled, since if the localised hole comes out too deep, it comes out too near the valence band. The crossing (0/−2) doesn't depend on that, and lies 1.42 eV above the valence-band top. At the level (−1/−2) the hole is localised on and around one P (one with 3 Al and 1 K neighbours). Its energy is taken from the orbital that it empties, in the distorted cell with that orbital filled, since r²SCAN would spread it out, and moves with the valence-band top from r²SCAN to HSE06. It isn't clear whether one of its orbitals shifts with a band edge from r²SCAN to HSE06, which leaves its donor level (between 1.49 and 1.79 eV below the conduction-band bottom), its level (+3/+2) and its level (+2/+1) unsettled.", "At a charge of +3, with one unpaired electron and 70% of the atoms' spin on two P, it has 5 P at 3.05 to 3.45 Å and 4 Al at 3.30 to 3.66 Å, where Al had 4 P at 2.37 Å, and lies 0.9 Å off the site, and 2 P atoms have moved 1.0 to 1.3 Å away from the defect's site, and two P have formed a bond of 2.27 Å. At a charge of −1 the defect has the localised hole. 30% of its orbital is on one P, with 42% in all on two more P and 8% on one K, up to 5.2 Å away. The first P's 3 bonds to Al, of 2.27 Å, lengthen by between 0.00 and 0.07 Å, and its bond to K, of 2.76 Å, shortens by 0.06 Å. The P moves 0.42 Å relative to those neighbours.", "At a charge of +1 the defect can capture an electron from the conduction-band bottom, which frees 1.49 eV. Its luminescence isn't settled, since its level (+1/0) turns on whether one of its orbitals moves with a band edge, which is in doubt, so these numbers are only for information. The atoms then move, by 1.5 amu^½ Å in mass-weighted distance, and give 0.23 eV to phonons, so the emission peaks at 1.25 eV. Of that relaxation, 0.05 eV is the correction for the cell's size, mostly for the ions' polarisation beyond it. The motion and its forces are only those within the cell. By the forces that set off that motion, the phonons' mean energy is 39 meV, and so the Huang–Rhys factor is 6.0. That makes the band 0.23 eV wide at half its height in the cold, and 0.28 eV at 300 K. The two states' parabolas cross 1.7 eV up, which is the classical barrier to capture without light. Any error in HSE06's gap passes into these energies.", "The search stops at a charge of +3, though the defect may have more electrons to lose. So a level may be missing, and the formation energy too high where the Fermi level is low. Runs beyond it were made, but some didn't settle or moved atoms too far out for this cell.", "At a charge of +3 the last hole lies on the host, is repelled by the defect, and is bound by less than the valence-band top moves from r²SCAN to HSE06, so that charge isn't counted. Whether a charge more positive than +2 is stable isn't known, since that turns on an energy that this method can't give.", "These numbers aren't settled, and are only for information. With the Fermi level at the valence-band top, the formation energy came out at 3.45 eV at a charge of +3 and 3.74 eV at +1. Counted from the valence-band top, the runs put the level (+3/+2) at 0.13 eV, the level (+2/+1) at 0.16 eV, the level (+1/0) at 0.80 eV and the level (0/−1) at 0.95 eV.", "The supercell's shape and volume were held, and the strain around this K reaches its images, so the formation energies may be too high or too low.", "In GaN, two holes that spread as far over their neighbours as this one still came out about 0.2 eV too deep, or 6% of its gap, in the larger supercell.", "The chemical potentials rest on energies at 0 K in r²SCAN, by our DFT code, of the elements, the host and any competing phases, each relaxed within its symmetry and searched for lower magnetic states in small cells. Those phases were picked from lists of known and predicted crystals by earlier calculations and learned potentials' estimates, so one may have been missed. Unmeasured cells that seem to be only the host with a little of the guest weren't counted.", "The potentials depend on a compound of which our lists have no measured structure. If it isn't really so stable, the defect would usually cost less."], "on HSE06": ["Our DFT code then relaxed the perfect cell and seven of the defect's structures in HSE06, on the same lattice. The perfect cell's atoms hardly moved. The valence-band top is the perfect cell's highest level, moved by HSE06's step from its k-point to the true top, and the gap of 2.3 eV is HSE06's by our DFT code.", "A charge of +3 isn't counted, since in r²SCAN the last carrier at +3 lies on the host, and is repelled by the defect.", "At each structure's end our DFT code searched for a lower electronic state, with the net spin free. The atoms were held in that search, so it can miss a state that is lower only once they have moved. For the states that count it found none more than 0.03 eV lower.", "With r²SCAN, VASP also relaxed the states that are stable or nearly so in a larger supercell, of 128 atoms whose images lie 15.5 Å apart, and corrected them likewise. That changed their energies by +0.35 eV at +3, +0.54 eV at +2, +0.50 eV at +1, +0.67 eV at 0, +0.03 eV at −1 and −0.31 eV at −2. HSE06 wasn't run in that cell, and its energies at those charges are given the same changes. A still larger cell might move a level by up to as much again, either way. Any other charge takes the change of the nearest one that was repeated without a trapped carrier. Where its own hole is spread and not trapped, that state takes the change of the one without it.", "As the Fermi level rises through the gap, the defect's charge seems to go from +3 to +2, then +1, then 0, then −1, then −2. (+3/+2) isn't settled, and came out 0.03 eV above the valence-band top and 2.25 eV below the conduction-band bottom. (+2/+1) lies 0.28 eV above the valence-band top and 2.00 eV below the conduction-band bottom. (+1/0) lies 0.68 eV above the valence-band top and 1.60 eV below the conduction-band bottom. (0/−1) lies 1.07 eV above the valence-band top and 1.22 eV below the conduction-band bottom. (−1/−2) lies 1.69 eV above the valence-band top and 0.60 eV below the conduction-band bottom.", "Counting from the valence-band top, the study from r²SCAN's energies, in the same gap, has (+3/+2) at 0.13 eV; (+2/+1) at 0.16 eV; (+1/0) at 0.80 eV; (0/−1) unsettled at 0.95 eV; (−1/−2) at 1.88 eV. That study's energy at a charge of −1 isn't plain r²SCAN's, whose self-interaction tends to spread a carrier. The trapped hole's energy is taken from its orbital, as calculated in the same structure without that carrier. Not all of that study's levels are settled.", "At a charge of −2, it has 4 P at 2.75 to 2.85 Å, where Al had 4 P at 2.37 Å, and lies 0.7 Å off the site, and one P atom has moved 1.0 Å away from the defect's site. At a charge of −1, with one unpaired electron and 68% of the atoms' spin on three P, it has 4 P at 2.72 to 2.91 Å, where Al had 4 P at 2.37 Å, and lies 0.9 Å off the site, and 2 P atoms have moved 0.7 Å away from the defect's site.", "The defect's own relaxation in HSE06 gained 0.01 eV at +3, 0.02 eV at +2, 0.03 eV at +1, 0.02 eV at 0, 0.01 eV at −1 and 0.01 eV at −2. With self-interaction taken out, the study in r²SCAN traps a hole 1.88 eV from the valence-band top, at a charge of −1. Methods can differ by half an eV or more on such a carrier, even on one structure.", "At a charge of 0 the defect can capture an electron from the conduction-band bottom, which frees 1.22 eV. Its luminescence isn't settled, since the larger supercell changed its two charges' energies unequally, and gave no relaxation energy that applies to it. The atoms then move, by 5.6 amu^½ Å in mass-weighted distance. Any error in HSE06's gap passes into these energies.", "That near the valence-band top, and at so high a charge, (+3/+2) and (+2/+1) may not lie in the gap at all, given the error of the correction for the cell's size. The search stops at a charge of +3, though the defect may have more electrons to lose. So a level may be missing where the Fermi level is low. Runs beyond it were made, but some didn't settle or moved atoms too far out for this cell.", "The search can miss holes that are trapped on separate anions, and the hybrid was given a further start for them only where its notes say so, on one choice of atoms. So a state with several holes may lie lower than any here, by some tenths of an eV or more, which would move or add levels on the valence band's side."], "on DD-RSH-CAM": ["Our DFT code then relaxed the perfect cell and seven of the defect's structures in DD-RSH-CAM, on the same lattice. The perfect cell's atoms hardly moved. The valence-band top is the perfect cell's highest level, moved by DD-RSH-CAM's step from its k-point to the true top, and the gap of 2.5 eV is DD-RSH-CAM's by our DFT code. DD-RSH-CAM's share of exact exchange falls from 100% at short range to 14% at long range, which is the inverse of the crystal's electronic permittivity, and is half way between at 0.4 Å.", "A charge of +3 isn't counted, since in r²SCAN the last carrier at +3 lies on the host, and is repelled by the defect.", "At each structure's end our DFT code searched for a lower electronic state, with the net spin free. The atoms were held in that search, so it can miss a state that is lower only once they have moved. For the states that count it found none more than 0.03 eV lower.", "With r²SCAN, VASP also relaxed the states that are stable or nearly so in a larger supercell, of 128 atoms whose images lie 15.5 Å apart, and corrected them likewise. That changed their energies by +0.35 eV at +3, +0.54 eV at +2, +0.50 eV at +1, +0.67 eV at 0, +0.03 eV at −1 and −0.31 eV at −2. DD-RSH-CAM wasn't run in that cell, and its energies at those charges are given the same changes. A still larger cell might move a level by up to as much again, either way. Any other charge takes the change of the nearest one that was repeated without a trapped carrier. Where its own hole is spread and not trapped, that state takes the change of the one without it.", "As the Fermi level rises through the gap, the defect's charge seems to go from +3 to +2, then +1, then 0, then −1, then −2. (+3/+2) isn't settled, and came out 0.16 eV above the valence-band top and 2.33 eV below the conduction-band bottom. (+2/+1) lies 0.39 eV above the valence-band top and 2.10 eV below the conduction-band bottom. (+1/0) lies 0.82 eV above the valence-band top and 1.67 eV below the conduction-band bottom. (0/−1) lies 1.19 eV above the valence-band top and 1.30 eV below the conduction-band bottom. (−1/−2) lies 1.83 eV above the valence-band top and 0.66 eV below the conduction-band bottom.", "Counting from the valence-band top, the study from r²SCAN's energies, in HSE06's gap of 2.3 eV, has (+3/+2) at 0.13 eV; (+2/+1) at 0.16 eV; (+1/0) at 0.80 eV; (0/−1) unsettled at 0.95 eV; (−1/−2) at 1.88 eV. That puts (+3/+2) 2.15 eV, (+2/+1) 2.13 eV, (+1/0) 1.49 eV and (−1/−2) 0.41 eV below HSE06's conduction-band bottom. That study's energy at a charge of −1 isn't plain r²SCAN's, whose self-interaction tends to spread a carrier. The trapped hole's energy is taken from its orbital, as calculated in the same structure without that carrier. Not all of that study's levels are settled.", "At a charge of −2, it has 4 P at 2.74 to 2.84 Å, where Al had 4 P at 2.37 Å, and lies 0.7 Å off the site, and one P atom has moved 1.0 Å away from the defect's site. At a charge of −1, with one unpaired electron and 69% of the atoms' spin on three P, it has 4 P at 2.72 to 2.91 Å, where Al had 4 P at 2.37 Å, and lies 0.9 Å off the site, and 2 P atoms have moved 0.8 Å away from the defect's site.", "The defect's own relaxation in DD-RSH-CAM gained 0.01 eV at +3, 0.02 eV at +2, 0.03 eV at +1, 0.02 eV at 0, 0.01 eV at −1 and 0.01 eV at −2. With self-interaction taken out, the study in r²SCAN traps a hole 1.88 eV from the valence-band top, at a charge of −1. Methods can differ by half an eV or more on such a carrier, even on one structure.", "At a charge of 0 the defect can capture an electron from the conduction-band bottom, which frees 1.30 eV. Its luminescence isn't settled, since a carrier has a wide orbital, which in so small a cell gains too much by exchange with itself, so these numbers are only for information. The atoms then move, by 5.6 amu^½ Å in mass-weighted distance, and give 1.03 eV to phonons, so the emission peaks at 0.26 eV. Of that relaxation, 0.06 eV is the correction for the cell's size, mostly for the ions' polarisation beyond it. The motion and its forces are only those within the cell. By the forces that set off that motion, the phonons' mean energy is 25 meV, and so the Huang–Rhys factor is 41. That makes the band 0.38 eV wide at half its height in the cold, and 0.56 eV at 300 K. The two states' parabolas cross 0.02 eV up, which is the classical barrier to capture without light. Any error in DD-RSH-CAM's gap passes into these energies.", "That near the valence-band top, and at so high a charge, (+3/+2) may not lie in the gap at all, given the error of the correction for the cell's size. The search stops at a charge of +3, though the defect may have more electrons to lose. So a level may be missing where the Fermi level is low. Runs beyond it were made, but some didn't settle or moved atoms too far out for this cell.", "The search can miss holes that are trapped on separate anions, and the hybrid was given a further start for them only where its notes say so, on one choice of atoms. So a state with several holes may lie lower than any here, by some tenths of an eV or more, which would move or add levels on the valence band's side."]}, "run_times": ["HSE06 single point, with a search for lower states, in our DFT code, 2 runs (54 atoms): 66 to 175 s each on 8 vCPUs (AMD EPYC, Intel Xeon).", "HSE06 relaxation, with a search for lower states, in our DFT code, 8 runs (54 atoms): 26 to 1,119 s each on 8 vCPUs (AMD EPYC, Intel Xeon).", "HSE06 band edges of the host in our DFT code (2 atoms): 4 s on 16 vCPUs (AMD EPYC).", "DD-RSH-CAM single point, with a search for lower states, in our DFT code, 2 runs (54 atoms): 87 to 210 s each on 8 vCPUs (AMD EPYC, Intel Xeon).", "DD-RSH-CAM relaxation, with a search for lower states, in our DFT code, 8 runs (54 atoms): 34 to 669 s each on 8 vCPUs (AMD EPYC, Intel Xeon).", "DD-RSH-CAM band edges of the host in our DFT code (2 atoms): 5 s on 16 vCPUs (AMD EPYC).", "HSE06 single point of a reference in our DFT code, 2 runs (1 atoms): 9 to 11 s each on 8 vCPUs (AMD EPYC).", "r²SCAN single point, with a search for lower states, in our DFT code, 7 runs (54 atoms): 15 to 100 s each on 8 vCPUs (AMD EPYC, Intel Xeon).", "r²SCAN single point of a reference in our DFT code, 2 runs (1 atoms): 3 to 4 s each on 8 vCPUs (AMD EPYC)."]}